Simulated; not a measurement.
{"formula": "KSbI4", "space_group": "C2/m", "property": "refractive index and optical absorption", "method": {"name": "r²SCAN with spin–orbit coupling, by independent particles, with the shift that would give HSE06's gap without the coupling, and without excitons, local fields or phonons", "program": "dft", "known_error": "In our tests it missed 15 measured gaps of compounds of Tl, Pb or Bi by 0.4 eV on average, mostly too low, and eight refractive indices were 4% too high."}, "notes": ["Each transition is smeared by 0.1 eV, which limits how well an onset is placed.", "Local fields would lower the index and the absorption most for light polarised perpendicular to its layers. In our tests on four layered semiconductors, that index less the one within the layers was 0.2 to 0.6 too high, so a large birefringence may be half the real one, and a small one many times too small or of the wrong sign.", "The onsets share the error of HSE06's gap. In our tests on 31 oxides and halides of Zn, Cd, Ga, In, Ge, Sn or Sb, HSE06's gap was nearly always narrower than the measured one, by 0.55 eV on average.", "The remaining notes are on the crystal's structure and ground state.", "The gap of a halide in r²SCAN+rVV10 is typically 25 to 35% too narrow, by our tests.", "With spin–orbit coupling a gap in r²SCAN+rVV10 is usually too narrow, so it needn't be nearer the real one than the gap without."], "caution": "Some of these results are doubtful; see the notes after them.", "structure": {"cell": {"a": 13.803, "b": 4.432, "c": 8.592, "beta": 103.79}, "sites": [["K", "2a", 0, 0, 0], ["Sb", "2d", 0, 0.5, 0.5], ["I", "4i", 0.1283, 0, 0.404], ["I", "4i", 0.3623, 0, 0.17]], "relaxed_in": "r²SCAN+rVV10", "starting_structure": "a calculated one from the Alexandria database"}, "values": {"refractive_index_at_long_wavelengths": 2.47, "electronic_permittivity": 6.09, "refractive_index_at_589_nm": 2.92, "refractive_index_at_589_nm_by_polarisation": {"at 26° from c": 2.77, "at 40° from a": 2.94, "along b": 3.05}, "birefringence_at_long_wavelengths": 0.134, "birefringence_at_589_nm": 0.285, "abbe_number": null, "onset_of_direct_absorption_at_1_per_μm_eV": 1.94, "onset_above_band_gap_eV": 0.16, "onset_of_direct_absorption_at_10_per_μm_eV": 2.68, "direct_absorption_at_589_nm_per_μm": 2.4, "efficiency_of_an_ideal_solar_cell_0.5_μm_thick_by_direct_absorption_percent": 21.6}, "ground_state": {"method": "r²SCAN+rVV10", "program": "dft", "energy_above_hull_meV_per_atom": 47, "magnetic_order": "none"}, "notes_on_the_results": {"notes": ["Every transition is moved up by 0.36 eV, which without the coupling would make the least direct gap 2.21 eV, as in HSE06. The coupling narrows r²SCAN's least direct gap by 0.34 eV, to 1.52 eV, which the shift makes 1.88 eV. It narrows r²SCAN's band gap by 0.26 eV, and the same change turns the 2.04 eV in HSE06 into 1.78 eV.", "The polarisations' onsets lie close together: their spread, from where one reaches 1 per μm to where all do, is 0.02 eV.", "Up to 9 eV, the mean ε₂, smoothed by 0.1 eV, has a peak of 9.7 at 3.3 eV.", "Light of 589 nm lies above the direct gap, so the index there is the real part of a complex one, which we haven't tested and which can change fast with the wavelength. The mean index rises by 0.2700 from 656 to 486 nm, for an Abbe number of 7.1, which doesn't count, since the crystal absorbs at or near those wavelengths.", "Sunlight (AM1.5G) offers 20.2 mA/cm² above the band gap of 1.78 eV, of which a film 500 nm thick on a mirror, with no reflection at its front, absorbs 15.9 by direct transitions. With only the radiative loss of a perfect absorber with that gap, a film's efficiency would be 21.6%.", "Without the coupling, by the same functional and shift, absorption would reach 1 per μm at 2.31 eV, which is 0.27 eV above its band gap of 2.04 eV; the spread between polarisations would be 0.29 eV; the index at 589 nm would be 2.79; a film's efficiency would be 14.4%."]}, "run_times": {"this_property": ["r²SCAN single point, 2 runs (6 atoms): 8 s (200 k-points) and 9 s (36 k-points) on 4 vCPUs.", "r²SCAN single point with band energies, 4 runs (6 atoms, 36 k-points): from 4 s (bands at 10 k-points) to 24 s (bands at 64 k-points) on 4 vCPUs, summing to 55 s.", "HSE06 single point with band energies (6 atoms, 36 k-points, bands at 8 k-points): 24 s on 16 vCPUs (Intel Xeon).", "r²SCAN+SOC single point with band energies (6 atoms, 36 k-points, with a search for the band edges over many further k-points): 12 s on 16 vCPUs (Intel Xeon).", "r²SCAN+SOC single point with independent-particle optics (6 atoms, 60 k-points, 1,620-point k-mesh for the optics, 178 bands): 8.0 min on 16 vCPUs (Intel Xeon).", "r²SCAN single point with independent-particle optics (6 atoms, 60 k-points, 1,620-point k-mesh for the optics, 89 bands): 66 s on 16 vCPUs (Intel Xeon).", "r²SCAN single point with independent-particle optics (6 atoms, 80 k-points, 89 bands, k·p interpolation between the k-points): 64 s on 4 vCPUs (Intel Xeon).", "Together these used 2.7 vCPU-hours."]}}